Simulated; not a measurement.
{"property": "migration barrier, by several methods", "host": "GeO2", "host_structure": "α-quartz", "defect": "interstitial He", "charge": 0, "unpaired_electrons": 0, "definition": "The highest point of the lowest path that was found on which the guest can travel without end in at least one direction, counted from the defect's lowest form (a form is a relaxed local minimum), at a fixed charge and spin. As for diffusion in equilibrium, the path needn't pass through that form, though a guest that starts there has to get out of it first. The guest may take a host atom's site while that atom stays beside it (within 3.3 Å for the lowest form, unless the path has a lower one, and about 4.7 Å on the way, or 0.3 Å more in the larger cell). It leaves out the energy to form the defect, and any trapping at others. That path is r²SCAN's, for travel along [0 0 1]. Only this charge was tried. It needn't be the stable one at a given Fermi level.", "in_every_method": "The structures are r²SCAN's, in fixed supercells on the host's r²SCAN lattice, and the other methods' values are at those. A method shares the doubts of those that it builds on. There is no zero-point, thermal or spin–orbit term, and the two functionals have no added dispersion term. The values are for supercells with no spin polarisation, and a state with opposite moments on two parts of the defect can be lower.", "check_against_measurements": "The only measured barriers of interstitials in oxides were of H, Li and He in TiO₂, SnO₂ and In₂O₃. The methods agreed far better with each other than with those. The search can miss a lower form or path, which no later method would mend, and a measured barrier can include trapping or be along a harder direction.", "methods": [{"method": "r²SCAN", "program": "dft", "how": "Plane-wave PAW DFT, on the host's r²SCAN lattice, with the supercell fixed and all atoms free. Forms were relaxed from many starts and joined by climbing-image elastic bands, in r²SCAN at 420 eV, in 72 sites with one mean-value k-point. The search then went on from its low forms and hops in 243 sites with the Γ point. In all it took 54 relaxations and 16 bands in r²SCAN. r²SCAN's barrier is from single points on the deciding structures, at 520 eV with one mean-value k-point. Those runs were made earlier, and aren't among the times below.", "known_error": "It missed 5 measured barriers in oxides by 0.42 eV on average (at worst 1.16 too low).", "barrier_eV": 0.16}, {"method": "HSE06", "program": "dft", "how": "r²SCAN's value, plus the change from r²SCAN to HSE06 in self-consistent single points, in 72 sites at 520 eV with one mean-value k-point.", "known_error": "It missed 5 measured barriers in oxides by 0.44 eV on average (at worst 1.17 too low).", "barrier_eV": 0.15}, {"method": "RPA+ on r²SCAN's orbitals", "program": "dft", "how": "r²SCAN's value, plus the change from r²SCAN to exact exchange with random-phase correlation and a local short-range correction, evaluated once on r²SCAN's orbitals. That is for the whole cell of 72 sites at 500 eV, without the cores' correlation, at the one k-point (½, ½, 0).", "known_error": "It missed 5 measured barriers in oxides by 0.47 eV on average (at worst 1.16 too low). Another k-point moved its change by up to 0.24 eV in a test with a small gap, and by 0.03 or less in four others.", "barrier_eV": 0.16, "each_run_with_its_scf": ["14.8 minutes on 32 vCPUs, with 20 GiB", "13.9 minutes on 32 vCPUs, with 20 GiB"]}, {"method": "RPA+ on HSE06's orbitals", "program": "dft", "how": "HSE06's value, plus the change from HSE06 to exact exchange with random-phase correlation and a local short-range correction, evaluated once on HSE06's orbitals. That is for the whole cell of 72 sites at 500 eV, without the cores' correlation, at the one k-point (½, ½, 0).", "known_error": "It missed 5 measured barriers in oxides by 0.47 eV on average (at worst 1.16 too low). Other k-points moved its change by up to 0.05 eV in five hops in Si and Ge.", "barrier_eV": 0.16, "each_run_with_its_scf": ["17.6 minutes on 32 vCPUs, with 24 GiB", "16.7 minutes on 32 vCPUs, with 24 GiB"]}, {"method": "CCSD(T) embedded in RPA+", "program": "dft", "how": "The value in RPA+ on HSE06's orbitals, plus the change when coupled cluster with singles, doubles and perturbative triples replaces it for 50 electrons on and around 1 He and 6 O, in the same cell and at the same k-point. It keeps about 8 to 11 virtual natural orbitals for each occupied one, with an MP2 correction for more. The rest of the crystal stays in RPA+.", "known_error": "It missed 5 measured barriers in oxides by 0.46 eV on average (at worst 1.13 too low). A larger region or more virtual orbitals moved it by up to 0.03 eV in five simple closed-shell hops.", "barrier_eV": 0.16, "each_run_with_its_scf_and_rpa": ["39.4 minutes on 32 vCPUs, with 28 GiB", "33.7 minutes on 32 vCPUs, with 28 GiB"]}], "warnings_in_those_runs": {"correlation_precision": "With these settings, the correlated method runs partly below double precision."}, "structures": {"about": "r²SCAN's places in the smaller cell, in Å, of the atoms near the change, at the minimum and then at the saddle, where like atoms are paired by nearness. The saddle needn't lie beside the minimum, so the arrows needn't show a single hop, and an atom's periodic image may be nearer to the guest than the place that is shown. A star marks CCSD(T)'s region.", "unit_cell_ang": [[4.986, 0.0, 0.0], [-2.493, 4.318, 0.0], [0.0, 0.0, 5.677]], "supercell_ang": [[9.973, 0.0, 0.0], [-4.986, 8.637, 0.0], [0.0, 0.0, 11.354]], "atoms": ["He* 0.00 0.00 0.00 → 0.95 1.22 0.93", "O* -1.05 1.94 0.48 → -1.08 2.01 0.47", "O* 1.32 3.17 1.45 → 1.30 3.37 1.43", "O* 2.20 0.07 -0.48 → 2.19 -0.05 -0.49", "O* 1.33 -0.25 2.27 → 1.44 -0.47 2.38", "O* -0.49 -1.67 -1.56 → -0.41 -1.55 -1.42", "O* -1.20 -1.27 1.56 → -1.10 -1.12 1.44", "Ge 2.22 -0.95 0.93 → 2.28 -1.06 0.95", "Ge -1.94 1.44 -0.93 → -1.94 1.49 -0.95", "O -0.89 1.02 -2.27 → -0.87 1.07 -2.27", "Ge -0.33 3.45 0.95 → -0.37 3.53 0.95", "Ge 3.15 1.44 -0.95 → 3.09 1.37 -0.96", "Ge -0.29 -0.52 2.85 → -0.24 -0.54 2.85", "Ge -0.30 -0.51 -2.85 → -0.27 -0.48 -2.80", "O -2.91 0.09 -0.42 → -2.93 0.15 -0.44", "O 1.54 -2.47 0.42 → 1.62 -2.58 0.43", "O 2.08 2.73 -1.45 → 2.00 2.65 -1.45", "O -0.91 1.04 3.33 → -0.80 1.04 3.35", "Ge 0.58 -2.91 -0.98 → 0.58 -2.90 -0.95", "Ge -2.81 -0.95 0.98 → -2.76 -0.89 0.95", "O 4.11 1.84 0.45 → 4.02 1.83 0.45"]}, "run_times": ["r²SCAN single point, in the DFT code, 2 runs (73 atoms): 8 to 11 s each on 16 vCPUs (AMD EPYC).", "HSE06 single point, in the DFT code, 2 runs (73 atoms): 53 to 72 s each on 16 vCPUs (AMD EPYC).", "RPA+ single point on r²SCAN's orbitals, in the DFT code, 2 runs (73 atoms): 834 to 887 s each on 32 vCPUs (AMD EPYC).", "RPA+ single point on HSE06's orbitals, in the DFT code, 2 runs (73 atoms): 1,004 to 1,057 s each on 32 vCPUs (AMD EPYC).", "CCSD(T) within RPA+ single point on HSE06's orbitals, in the DFT code, 2 runs (73 atoms): 2,024 to 2,366 s each on 32 vCPUs (AMD EPYC)."]}